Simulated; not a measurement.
{"reaction": "SbMe2(tBu) → SbMe2 + tBu", "what": "Loss of tBu from (tert-butyl)dimethylantimony as a radical, in the gas", "ligands": {"Me": "methyl", "tBu": "tert-butyl"}, "about": "Each species is calculated as one uncharged molecule in vacuum, in its lowest form found, whatever its form in a real solid, liquid or vapour. Molecules are chosen to fill series, and some have never been made.", "series": ["Loss of tBu from MMe2(tBu) as a radical, in the gas", "Loss of X from SbMe2X as a radical, in the gas", "Loss of tBu from Sb(tBu)Z2 as a radical, in the gas"], "method": {"program": "The DFT code, in Gaussian basis sets, with all electrons and scalar relativity (X2C).", "structures": "Shapes, conformers and spins were searched with the learned potential OrbMol-v2. The lowest few of each spin were then relaxed in PBE0-D3(BJ), which also gave the harmonic vibrations. That used x2c-TZVPPall on C and H, and the energies' basis on other atoms.", "energies": "Single points on those structures, each with a search for lower electronic states, in x2c-TZVPPall (quadruple zeta from K on) with added diffuse functions, and with no counterpoise correction. Open shells are unrestricted, and so is a singlet where that lowers it. Each species has the spin that is lowest in ωB97M-V, which is the main method. ωB97M(2) is a double hybrid.", "CCSD(T)": "On restricted Hartree–Fock orbitals, in x2c-TZVPPall, plus MP2's change on going to x2c-QZVPPall with added diffuse functions. Hf to Hg instead have cc-pwCVTZ-PP and cc-pwCVQZ-PP, with core potentials. The valence is correlated, with any shells just under it, and the rest is frozen. It isn't extrapolated to a complete basis.", "thermal_terms": "An ideal gas at 1 bar, of rigid rotors with PBE0-D3(BJ)'s unscaled harmonic vibrations. The entropy of modes under about 100 cm⁻¹ is damped by Grimme's formula. Only one conformer counts, so entropies and free energies of floppy molecules are rough. All the methods share these terms, and the spin–orbit shift.", "charges_and_bond_orders": "Intrinsic charges and spin populations come from the DFT code's own form of intrinsic atomic orbitals, and bond orders are Wiberg–Mayer indices in similar orbitals.", "spin_orbit_coupling": "Its shift is that of self-consistent two-component PBE0, in a triple-zeta basis with spin–orbit core potentials on heavy atoms. A light degenerate radical has its first-order lowering instead, and a free F, Cl or Br atom has its hydride's shift plus that lowering (an atom's from the DFT code's built-in PBE atom)."}, "check_against_measurements": "On 36 measured main-group bond enthalpies (nearly all to H, halogens or alkyls, and none of them to Ga or In), ωB97M-V is off by a mean of 10 kJ/mol (3.1%), and passes the marks that were set beforehand. Its changes between like molecules are 18% off, and 40 of the 40 clear ones have the right sign. The other methods' mean errors are PBE0-D3(BJ) 4.7% on 39, r²SCAN-D4 5.4% on 39, ωB97M(2) 3.3%, CCSD(T) 3.3% on 38. Cases that the two ωB97M functionals were probably fitted to don't count for those.", "check_of_the_search": "Of 139 random reactions that were searched again, with 2.5 times the effort and other random starts, 0 of 263 species and 2 of 32 saddles came out over 4 kJ/mol lower. The largest fall in a barrier was 41 kJ/mol (13%). The reaction enthalpies moved by a mean of 0.1 kJ/mol (0.04%). That leaves out 1 whose repeat hadn't ended.", "products_less_reactants": {"enthalpy_at_298_K_kJ_per_mol": {"ωB97M-V": 212.2, "PBE0-D3(BJ)": 200.6, "r²SCAN-D4": 184.2, "ωB97M(2)": 224.5, "CCSD(T)": 222.9}, "agreement": "The 5 values agree on its sign. They span 40 kJ/mol, or 19% of ωB97M-V's.", "its_parts_kJ_per_mol": {"ωB97M-V electronic energy": 224.1, "spin–orbit shift": -0.7, "PBE0-D3(BJ) zero-point energy": -14.0, "heating to 298 K": 2.9}, "PBE0-D3(BJ)_entropy_at_298_K_J_per_mol_K": 196, "ωB97M-V_Gibbs_energy_at_1_bar_kJ_per_mol": {"298 K": 154, "500 K": 114, "700 K": 75}, "D3(BJ)_dispersion's_part_of_PBE0's_value_kJ_per_mol": 21.7}, "the_broken_bond_in_PBE0-D3(BJ)": {"ligand": "tBu", "distances_Å": {"Sb–C": 2.203}, "bond_order": 0.86, "relaxed_force_constant_N_per_m": 176, "ligand's_intrinsic_charge_e": -0.2, "ligand's_Bader_charge_e": -0.31, "electronic_energy_to_part_the_unrelaxed_fragments_kJ_per_mol": 246, "their_relaxation_afterwards_kJ_per_mol": {"the rest": -1, "the ligand": -33}}, "ceilings_on_the_rate": {"method": "A rough ceiling, as no path was searched: the equilibrium constant, times the rate at which the two products would rejoin if every collision of hard spheres 5 Å across did so, and at most kT/h. A barrier to rejoining, a change of spin or the need to line up makes the real rate lower, perhaps by powers of ten. It's the forward rate alone, in the high-pressure limit, so a small molecule at a reactor's pressure can be far slower, and a surface far faster. The rates aren't checked against measurements, and an error of 10 kJ/mol changes one 8-fold at 300 °C. The methods share their entropies, whose error can be tenfold too, and isn't in the spread.", "200 °C": {"log10_of_the_rate_per_s": {"ωB97M-V": -3.4, "PBE0-D3(BJ)": -2.1, "r²SCAN-D4": -0.3, "ωB97M(2)": -4.7, "CCSD(T)": -4.6}, "spread_across_methods_in_powers_of_ten": 4.5, "in_ωB97M-V": {"set_by": "the products' parting", "ΔH_kJ_per_mol": 211, "log10_of_the_prefactor_of_exp(−ΔH/RT)_per_s": 19.9}}, "300 °C": {"log10_of_the_rate_per_s": {"ωB97M-V": 0.7, "PBE0-D3(BJ)": 1.7, "r²SCAN-D4": 3.2, "ωB97M(2)": -0.5, "CCSD(T)": -0.3}, "spread_across_methods_in_powers_of_ten": 3.7, "in_ωB97M-V": {"set_by": "the products' parting", "ΔH_kJ_per_mol": 209, "log10_of_the_prefactor_of_exp(−ΔH/RT)_per_s": 19.7}}, "400 °C": {"log10_of_the_rate_per_s": {"ωB97M-V": 3.5, "PBE0-D3(BJ)": 4.4, "r²SCAN-D4": 5.7, "ωB97M(2)": 2.5, "CCSD(T)": 2.6}, "spread_across_methods_in_powers_of_ten": 3.1, "in_ωB97M-V": {"set_by": "the products' parting", "ΔH_kJ_per_mol": 208, "log10_of_the_prefactor_of_exp(−ΔH/RT)_per_s": 19.6}}}, "species": [{"species": "SbMe2(tBu)", "name": "(tert-butyl)dimethylantimony", "formula": "C6H15Sb", "spin": "singlet", "starts_relaxed": {"by the learned potential": 24, "by DFT, until clearly higher": 1}, "in_PBE0-D3(BJ)": {"bonds_to_the_centre": [{"ligand": "Me", "count": 2, "distances_Å": {"Sb–C": 2.157}, "bond_order": 0.95, "relaxed_force_constant_N_per_m": 207, "ligand's_intrinsic_charge_e": -0.25}, {"ligand": "tBu", "count": 1, "distances_Å": {"Sb–C": 2.203}, "bond_order": 0.86, "relaxed_force_constant_N_per_m": 176, "ligand's_intrinsic_charge_e": -0.2}], "angles_degrees": {"C–Sb–C": [95, 97]}, "centre's_charge_e": {"intrinsic": 0.69, "Bader": 1.04}, "dipole_moment_D": 0.76, "highest_filled_level_eV": -6.21, "orbital_gap_eV": 5.96, "zero_point_energy_kJ_per_mol": 507.7, "entropy_at_298_K_J_per_mol_K": 439, "strongest_harmonic_infrared_bands_[cm⁻¹,km/mol]": [[524, 35], [777, 29], [3014, 158], [3084, 69], [3110, 40]], "atoms_Å": "Sb 0.000 0.000 0.000; C -0.056 1.486 1.563; H 0.728 1.264 2.287; H 0.106 2.483 1.155; H -1.018 1.450 2.073; C 1.769 0.797 -0.942; H 1.752 1.886 -0.928; H 2.647 0.444 -0.403; H 1.830 0.447 -1.973; C -1.139 2.403 -1.622; C -1.470 0.949 -1.338; C -1.472 0.150 -2.632; C -2.827 0.843 -0.658; H -1.902 2.836 -2.281; H -1.118 3.006 -0.713; H -0.176 2.513 -2.126; H -2.223 0.552 -3.324; H -0.506 0.194 -3.141; H -1.713 -0.902 -2.460; H -2.861 1.413 0.274; H -3.088 -0.193 -0.429; H -3.610 1.243 -1.313"}}, {"species": "SbMe2", "name": "dimethylantimony", "formula": "C2H6Sb", "spin": "doublet", "⟨S²⟩_in_ωB97M-V": 0.754, "starts_relaxed": {"by the learned potential": 16, "by DFT, until clearly higher": 1}, "in_PBE0-D3(BJ)": {"bonds_to_the_centre": [{"ligand": "Me", "count": 2, "distances_Å": {"Sb–C": 2.16}, "bond_order": 0.97, "relaxed_force_constant_N_per_m": 205, "ligand's_intrinsic_charge_e": -0.23}], "angles_degrees": {"C–Sb–C": [93]}, "centre's_charge_e": {"intrinsic": 0.46, "Bader": 0.7}, "centre's_intrinsic_spin_population": 1.01, "dipole_moment_D": 0.82, "highest_filled_level_eV": -5.53, "orbital_gap_eV": 3.17, "zero_point_energy_kJ_per_mol": 187.7, "entropy_at_298_K_J_per_mol_K": 322, "strongest_harmonic_infrared_bands_[cm⁻¹,km/mol]": [[522, 40], [838, 24], [1455, 16], [3054, 23], [3163, 12]], "atoms_Å": "Sb 0.000 0.000 0.000; C 1.793 -0.312 -1.163; H 2.605 0.291 -0.754; H 2.077 -1.364 -1.120; H 1.621 -0.027 -2.200; C 0.912 -0.697 1.830; H 0.193 -0.646 2.646; H 1.244 -1.728 1.705; H 1.774 -0.073 2.070"}}, {"species": "tBu", "name": "tert-butyl radical", "formula": "C4H9", "smiles": "C[C](C)C", "spin": "doublet", "⟨S²⟩_in_ωB97M-V": 0.754}], "run_times": ["search over shapes, conformers and spins, with the learned potential OrbMol-v2, 3 runs (9 to 22 atoms): 9 to 103 s each on 4 vCPUs (AMD EPYC).", "PBE0-D3(BJ) relaxations and vibrations, in the DFT code (22 atoms): 186 s on 8 vCPUs (AMD EPYC).", "single points in four functionals, with PBE0's charges and bond orders, in the DFT code (22 atoms): 138 s on 8 vCPUs (AMD EPYC).", "PBE0-D3(BJ) relaxations and vibrations, in the DFT code, 2 runs (9 to 13 atoms): 42 to 82 s each on 4 vCPUs (AMD EPYC).", "single points in four functionals, with PBE0's charges and bond orders, in the DFT code, 2 runs (9 to 13 atoms): 39 to 71 s each on 4 vCPUs (AMD EPYC).", "PBE0 single points without and with spin–orbit coupling, in the DFT code (22 atoms): 15 s on 8 vCPUs (AMD EPYC).", "CCSD(T) in a triple-zeta basis, and MP2 in a quadruple-zeta one, in the DFT code (22 atoms): 264 s on 32 vCPUs (AMD EPYC).", "PBE0 single points without and with spin–orbit coupling, in the DFT code, 2 runs (9 to 13 atoms): 20 to 26 s each on 4 vCPUs (AMD EPYC).", "CCSD(T) in a triple-zeta basis, and MP2 in a quadruple-zeta one, in the DFT code, 2 runs (9 to 13 atoms): 71 to 83 s each on 8 vCPUs (AMD EPYC, Intel Xeon).", "PBE0-D3(BJ) single points of the two unrelaxed fragments, in the DFT code (9 atoms): 7 s on 8 vCPUs (AMD EPYC)."]}